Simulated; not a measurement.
{"formula": "Ce3AlVS7", "space_group": "P6_3", "property": "magnetic ordering temperature, exchange couplings and magnons", "method": {"name": "r²SCAN linear response, with a classical Monte Carlo", "program": "The DFT code and UppASD 6.0.2", "known_error": "On insulators it came within a fifth of the measured ordering temperature for 10 of 16 in our first test, but within a quarter for only 3 of 11 in a second, where it gave 0.5 to 5 times the measured one."}, "notes": ["These values belong to the calculated collinear order, which may well not be the real one, and another order would have others.", "The spins are turned slightly, with all the electrons free to relax, and the energy is mapped on E = −Σ J e·e over pairs of unit vectors, so a positive J favours parallel spins.", "The response is on a k-mesh of 72 points, with 252 empty bands and a smearing of 0.05 eV.", "The Curie–Weiss temperature is much rougher than an ordering temperature, and can have the wrong sign where couplings compete.", "The remaining notes are on the crystal's structure and ground state.", "r²SCAN leaves the 4f electron of trivalent Ce at the Fermi level, which can make an insulator a metal. A partly filled 4f shell has several states in r²SCAN, and a calculation can end in one that is up to 0.1 eV per atom above the lowest.", "r²SCAN can choose the wrong magnetic order, or give one to a crystal that really has none."], "caution": "The crystal's structure or ground state is in some doubt; see the notes after the results.", "values": {"neel_temperature_K": null}, "structure": {"cell": {"a": 10.044, "c": 6.147}, "sites": [["Ce", "6c", 0.1476, 0.3757, 0], ["Al", "2b", "1/3", "2/3", 0.4222], ["V", "2a", 0, 0, 0.3179], ["S", "2b", "1/3", "2/3", 0.7843], ["S", "6c", 0.0928, 0.2293, 0.5703], ["S", "6c", 0.0981, 0.5768, 0.2774]], "relaxed_in": "r²SCAN", "starting_structure": "a calculated one from the Materials Project"}, "ground_state": {"method": "r²SCAN", "program": "dft", "energy_above_hull_meV_per_atom": 0, "magnetic_order": "antiferromagnetic", "kind_of_order_is_decided_in_this_method": false}, "notes_on_the_results": {"notes": ["Because of the f moments of Ce, none of the figures below is given as a value.", "In this calculation it is an insulator. Its spins are Ce 1.00 and V 2.72 μB, with what they induce around them. Spin–orbit coupling is left out, and the functional describes the f moments of Ce badly, so what follows may be far from the truth.", "The chief couplings in meV, each with the first atom's number of such neighbours and how their spins lie: V–V −45.0 (2 at 3.07 Å, opposed), +5.5 (2 at 6.15 Å, parallel); Ce–V −4.2 (1 at 3.48 Å, opposed), +3.7 (1 at 3.83 Å, parallel); Ce–Ce +0.27 (2 at 4.44 Å, parallel), +0.14 (4 at 4.50 Å, opposed).", "All of one atom's couplings add up to: Ce +7.64, V +125 meV. In such a sum each counts as positive where it favours this order. The model fades them out between 7 and 14 Å, and each sum is of the faded ones, though the chief couplings are given whole. In the model, parallel spins lie 28 meV per spin above this order, with the structure held.", "In the model this order is stable against every small turn, so no spiral, canting or other order lies lower.", "In a classical Monte Carlo (UppASD) it orders at 46 K, against 401 K in mean field. Many other orders have almost the same energy, and the order in which the simulated sample began may only be frozen in, so the Monte Carlo's figure is an upper bound. The Curie–Weiss temperature is −219 K.", "Magnons, by UppASD's linear spin-wave theory without anisotropy: their band is 100 meV wide, and long waves travel at 11 km/s in the fastest direction and 2.6 in the slowest.", "With the same couplings, quantum spins that all had one S would have mean-field and Curie–Weiss temperatures (S + 1)/S times as large as these classical ones. But the model's moments differ in size, and if the real spins do too, no such factor holds.", "The remaining notes are on the crystal's structure and ground state.", "The magnetic order is undecided, since the lowest states are too close to rank with confidence.", "Beside the open 4f shell of trivalent Ce, the gap in r²SCAN usually opens at the 4f levels, and one of this size was typically a third of HSE06's in our tests."]}, "run_times": {"this_property": ["r²SCAN single point (24 atoms, 36 k-points, spin-polarised, light settings): 2.1 min on 16 vCPUs (AMD EPYC).", "r²SCAN single point with exchange couplings (24 atoms, 72 k-points, spin-polarised): 17 min on 32 vCPUs (AMD EPYC).", "UppASD, classical Heisenberg Monte Carlo temperature scan with the model's ground state and spin waves (8 spins and 692 couplings per cell, supercells of some thousands of spins): 19 s on 16 vCPUs (Intel Xeon).", "Together these used 9.7 vCPU-hours."]}}